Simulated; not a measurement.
{"formula": "Fe(BF4)2", "space_group": "C2/m", "property": "surface energy and band edges", "of": {"face": "(0 1 0)", "termination": "2 F, with FeB2F4 at 1.11 Å beneath it as cut"}, "method": {"name": "r²SCAN+U+rVV10 (U = 2.5 eV on Fe) on a slab", "program": "dft"}, "notes": ["The cut breaks no bond between nearest neighbours.", "In the slab, the orbitals that have a U started from the crystal's own filling. The free atoms were slightly shaken. The outer ions' other fillings weren't searched, and one may lie lower.", "The slab is bare and stoichiometric. A learned potential (PET-OMat) chose its cut and starting positions, from which r²SCAN+U+rVV10 relaxed it.", "The remaining notes are on the crystal's structure and ground state.", "In our tests on five chlorides and bromides, the gap in r²SCAN with a U was up to 1.5 eV too narrow. We have tested no fluoride, whose gap may be several eV too narrow.", "r²SCAN+U+rVV10 can choose the wrong magnetic order, or give one to a crystal that really has none."], "caution": "Some of these results are doubtful; see the notes after them.", "structure": {"cell": {"a": 9.379, "b": 5.655, "c": 4.838, "beta": 103.61}, "sites": [["Fe", "2a", 0, 0, 0], ["B", "4i", 0.1982, 0, 0.6709], ["F", "4i", 0.1578, 0, 0.3658], ["F", "4i", 0.3454, 0, 0.7611], ["F", "8j", 0.1295, 0.1966, 0.7686]], "relaxed_in": "r²SCAN+U+rVV10 (U = 2.5 eV on Fe)", "starting_structure": "a calculated one from the Alexandria database", "slab": {"atoms": 88, "thickness_A": 11.3, "surface_cell": {"a": 9.68, "b": 9.38, "gamma": 76.4}}}, "values": {"surface_energy_J_per_m2": null, "ionisation_energy_eV": null, "electron_affinity_eV": null}, "ground_state": {"method": "r²SCAN+U+rVV10", "program": "dft", "energy_above_hull_meV_per_atom": 27, "magnetic_order": "antiferromagnetic", "kind_of_order_is_decided_in_this_method": false}, "notes_on_the_results": {"notes": ["The slab, or the cell that it's set against, may not have kept the crystal's state of spins and orbitals. More than 3.5 Å below the face, neighbouring atoms move 0.9 Å against each other as the slab relaxes, so it may no longer be a piece of this crystal. So its figures are unreliable, and none is given as a value.", "The remaining notes are on the crystal's structure and ground state.", "The magnetic order is undecided, since the lowest states are too close to rank with confidence.", "The gap depends on the order: in r²SCAN+U+rVV10 and on the same k-points, another state, with a net moment of 4.0 μB per formula unit, has a gap that is 0.06 eV narrower."], "on_the_method": {"known_error": "None applies, since it gives no value."}}, "run_times": {"this_property": ["The learned potential PET-OMat, first guess at the structure, which DFT may not use (22 atoms): 8 s on 4 vCPUs (Intel Xeon).", "The learned potential PET-OMat, screening and relaxations of candidate slabs, 4 runs: from 1.8 min (at most 96 atoms, 1 face) to 11 min (at most 200 atoms, 4 faces) on 16 vCPUs (AMD EPYC), summing to 22 min.", "r²SCAN+U+rVV10 relaxation in a fixed cell, 8 runs (spin-polarised): from 42 s (22 atoms, 60 k-points, 5 steps) to 9.3 min (110 atoms, 6 k-points, cell with vacuum, 6 steps) on 16 vCPUs (Intel Xeon), summing to 27 min.", "r²SCAN+U+rVV10 single point, 10 runs (spin-polarised): from 8 s (22 atoms, 60 k-points) to 4.7 min (110 atoms, 12 k-points, cell with vacuum) on 16 vCPUs, summing to 15 min.", "r²SCAN+U+rVV10 single point with band energies, 3 runs (spin-polarised): from 8 s (22 atoms, 36 k-points, bands at 1 k-point) to 6.0 min (110 atoms, 12 k-points, bands at 20 k-points, cell with vacuum) on 16 vCPUs, summing to 9.7 min.", "r²SCAN+U+rVV10 single point with band energies (22 atoms, 24 k-points, bands at 1 k-point, spin-polarised): 16 s on 4 vCPUs (Intel Xeon).", "HSE06 single point with band energies (22 atoms, 24 k-points, bands at 3 k-points, spin-polarised): 35 s on 16 vCPUs (AMD EPYC).", "HSE06 single point, 2 runs (66 atoms, spin-polarised, cell with vacuum): 62 min (4 k-points) and 82 min (6 k-points) on 16 vCPUs (Intel Xeon).", "HSE06 single point, with its SCF unconverged (66 atoms, 6 k-points, spin-polarised, cell with vacuum): 17 min on 16 vCPUs (Intel Xeon).", "Together these used 63 vCPU-hours.", "These runs were for 3 cuts of its faces together."]}}